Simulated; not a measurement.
{"formula": "Zr2Se3S3", "space_group": "Pm", "property": "refractive index and optical absorption", "method": {"name": "r²SCAN+rVV10 by independent particles, moved to HSE06's gap, without excitons, local fields, phonons or spin–orbit coupling", "program": "dft", "known_error": "In our tests on 54 crystals with direct gaps over 1.2 eV, it missed the refractive index measured below the gap by 3% on average, while Abbe numbers were about a quarter too high, and absorption near the edge was often only half the measured."}, "notes": ["Local fields would lower the index and the absorption most for light polarised perpendicular to its layers. In our tests on four layered semiconductors, that index less the one within the layers was 0.2 to 0.6 too high, so a large birefringence may be half the real one, and a small one many times too small or of the wrong sign.", "The onsets share the error of HSE06's gap. In our tests on 150 semiconductors to which it gave 1 to 4 eV, HSE06 missed the measured gap by 0.3 eV on average, and was up to about 1 eV too narrow in ionic ones.", "Coordinates of k are in the reciprocal axes of the conventional cell."], "caution": "Some of these results are doubtful; see the notes after them.", "values": {"refractive_index_at_long_wavelengths": 2.9, "electronic_permittivity": 8.4, "refractive_index_at_589_nm": 3.22, "refractive_index_at_589_nm_by_polarisation": {"perpendicular to the ab plane": 3.01, "along b": 3.27, "along a": 3.47}, "birefringence_at_long_wavelengths": 0.315, "birefringence_at_589_nm": 0.463, "abbe_number": null, "onset_of_direct_absorption_at_1_per_μm_eV": 1.77, "onset_above_band_gap_eV": 0.5, "onset_of_direct_absorption_at_10_per_μm_eV": 2.25, "direct_absorption_at_589_nm_per_μm": 8.3, "efficiency_of_an_ideal_solar_cell_0.5_μm_thick_by_direct_absorption_percent": 18.8}, "structure": {"cell": {"a": 5.344, "b": 3.707, "c": 9.338, "beta": 97.82}, "sites": [["Zr", "1a", 0, 0, 0], ["Zr", "1b", 0.4259, 0.5, 0.6782], ["Se", "1a", 0.1746, 0, 0.495], ["Se", "1a", 0.4753, 0, 0.8962], ["Se", "1b", 0.9498, 0.5, 0.7826], ["S", "1a", 0.5941, 0, 0.5193], ["S", "1b", 0.2358, 0.5, 0.1633], ["S", "1b", 0.8482, 0.5, 0.1671]], "relaxed_in": "r²SCAN+rVV10", "starting_structure": "a calculated one from the Materials Project"}, "ground_state": {"method": "r²SCAN+rVV10", "program": "dft", "energy_above_hull_meV_per_atom": 50, "magnetic_order": "none"}, "notes_on_the_results": {"notes": ["Every transition is moved up by 0.40 eV, which makes the least direct gap 1.34 eV, as in HSE06. The band gap in HSE06 is 1.27 eV, and without phonons nothing is absorbed between the two.", "The transition across r²SCAN+rVV10's least direct gap, at the zone-boundary point k = (0, 0, 0.5), is forbidden or nearly so: its Kane energy 2|p|²/m is under 0.01 eV. The first transition at that point whose mean Kane energy is 1 eV or more lies 0.60 eV higher.", "Direct absorption that is under 1 per μm, but can still matter in a thick piece, begins at the least direct gap of 1.34 eV.", "Some polarisation reaches 1 per μm at 1.75 eV, and at 2.10 eV all of them do, a spread of 0.35 eV. The first polarisation lies along b and the last at 23° from c, 90° apart.", "Up to 8 eV, the mean ε₂, smoothed, has peaks of 3.0 at 2.4 eV, 14 at 4.7 eV and 11 at 6.1 eV.", "Light of 589 nm lies above the direct gap, so the index there is the real part of a complex one, which we haven't tested and which can change fast with the wavelength. The mean index doesn't rise from 656 nm to 486, where it is 3.42 and 3.10, so it has no Abbe number.", "Sunlight (AM1.5G) offers 36.8 mA/cm² above the band gap of 1.27 eV, of which a film 500 nm thick on a mirror, with no reflection at its front, absorbs 21.4 by direct transitions. With only the radiative loss of a perfect absorber with that gap, a film's efficiency would be 18.8%.", "Spin–orbit coupling, which is left out, narrows the band gap by 0.05 eV, and may move the onsets by as much.", "The remaining notes are on the crystal's structure and ground state.", "At its size, the gap in r²SCAN+rVV10 is typically 20 to 40% too narrow, by our tests, and can be under half the real one."]}, "run_times": {"this_property": ["HSE06 single point with band energies (8 atoms, 80 k-points, bands at 5 k-points): 27 s on 16 vCPUs (AMD EPYC).", "r²SCAN+rVV10 single point with independent-particle optics, 2 runs (8 atoms, 180 k-points): 36 s (1 k-point for the optics, 23 empty bands) and 11 min (45 empty bands) on 4 vCPUs (AMD EPYC).", "Together these used 52 vCPU-minutes."]}}